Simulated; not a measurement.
{"formula": "Cu2GeS3", "space_group": "Cc", "property": "surface energy and band edges", "of": {"face": "(1 1 -1)", "terminations": ["CuGe, with 2 S at 0.37 Å and CuGe at 1.56 Å beneath it as cut", "2 S, with 2 Cu at 0.40 Å beneath it as cut"]}, "method": {"name": "r²SCAN on a slab, with HSE06 for the band edges that are marked so", "program": "dft", "known_error": "In our tests on ten faces, ionisation energies were on average 0.4 eV off in HSE06 and 0.8 in r²SCAN, and up to 1.1 and 1.7 too low (MgO), and seven faces' affinities 0.3 and 0.4 eV off on average, and up to 0.9 and 1.2; the surface energy is untested."}, "notes": ["The cut breaks 8.7 Cu–S (2.28 to 2.30 Å) and 4.3 Ge–S (2.21 to 2.35 Å) bonds per nm², for the two new faces together.", "The slab's two sides differ, so its energy and stress are their means, and any pair of numbers is in the order of the terminations.", "The slab is bare and stoichiometric. A learned potential (PET-OMat) chose its cut and starting positions, from which r²SCAN relaxed it, with its middle held. A reconstruction may have been missed.", "The remaining notes are on the crystal's structure and ground state.", "r²SCAN puts Cu's and Ag's filled d levels too high, so such a compound's gap is typically 0.6 to 1.1 eV too narrow, and can close."], "caution": "Some of these results are doubtful; see the notes after them.", "values": {"mean_surface_energy_J_per_m2": 0.56, "ionisation_energy_eV": [4.77, 5.01], "electron_affinity_eV": [4.34, 4.57], "ionisation_energy_hse06_eV": [5.16, 5.51], "electron_affinity_hse06_eV": [3.97, 4.31], "mean_tensile_surface_stress_averaged_over_directions_N_per_m": 0.1, "outer_atoms_move_out_from_slab_middle_A": [{"Ge": -0.23, "Cu": -0.69}, {"S": {"least": -0.06, "greatest": 0.07}}]}, "structure": {"cell": {"a": 6.423, "b": 11.212, "c": 6.443, "beta": 109.04}, "sites": [["Cu", "4a", 0, 0.0847, 0], ["Cu", "4a", 0.0039, 0.2523, 0.4994], ["Ge", "4a", 0.0199, 0.4125, 0.0187], ["S", "4a", 0.3793, 0.0823, 0.1329], ["S", "4a", 0.3806, 0.2471, 0.626], ["S", "4a", 0.3839, 0.4155, 0.1242]], "relaxed_in": "r²SCAN", "starting_structure": "a calculated one from the Materials Project", "slab": {"atoms": 60, "thickness_A": 23.7, "surface_cell": {"a": 6.46, "b": 7.47, "gamma": 73.3}}}, "ground_state": {"method": "r²SCAN", "program": "dft", "energy_above_hull_meV_per_atom": 9, "magnetic_order": "none"}, "notes_on_the_results": {"notes": ["Relaxing forms new S–S bonds of 2.18 Å.", "Another cut of this face, which the learned potential puts about as low or lower, wasn't calculated to the end or failed a check."]}, "run_times": {"this_property": ["The learned potential PET-OMat, screening and relaxations of candidate slabs, 5 runs (at most 128 atoms): from 33 s (1 face) to 10 min (15 faces) on 16 vCPUs (AMD EPYC), summing to 15 min.", "r²SCAN single point, 24 runs: from 22 s (24 atoms, 25 k-points, cell with vacuum) to 17 min (72 atoms, 48 k-points, cell with vacuum) on 16 vCPUs, summing to 81 min.", "r²SCAN single point, 7 runs: from 34 s (12 atoms, 150 k-points) to 63 s (12 atoms, 175 k-points) on 4 vCPUs (AMD EPYC), summing to 5.2 min.", "r²SCAN single point (120 atoms, 40 k-points, cell with vacuum): 25 min on 32 vCPUs (AMD EPYC).", "r²SCAN relaxation in a fixed cell, 6 runs (cell with vacuum): from 60 s (24 atoms, 16 k-points, 5 steps) to 7.1 min (60 atoms, 12 k-points, 5 steps) on 16 vCPUs (AMD EPYC), summing to 18 min.", "r²SCAN single point with band energies, 3 runs (bands at 20 k-points, cell with vacuum): from 1.9 min (36 atoms, 25 k-points) to 6.7 min (60 atoms, 20 k-points) on 16 vCPUs (AMD EPYC), summing to 11 min.", "r²SCAN single point with band energies, 2 runs (12 atoms, bands at 1 k-point): 12 s (80 k-points) and 30 s (100 k-points) on 4 vCPUs (AMD EPYC).", "HSE06 single point with band energies (12 atoms, 80 k-points, bands at 3 k-points): 2.2 min on 16 vCPUs (AMD EPYC).", "HSE06 single point, 3 runs (9 k-points, cell with vacuum): from 3.0 min (24 atoms) to 13 min (36 atoms) on 16 vCPUs (AMD EPYC), summing to 20 min.", "Together these used 53 vCPU-hours.", "These runs were for 8 cuts of its faces together."]}}